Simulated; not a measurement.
{"formula": "Mg3Al14O24", "space_group": "Cm", "property": "point defect", "of": {"defect": "O vacancy", "site": ["O", "2a", 0.2669, 0, 0.6333]}, "method": {"name": "r²SCAN supercell at one k-point, searched from several starting structures in PBEsol, corrected for its size, and set against HSE06's band edges", "program": "VASP 6.6.1, with our DFT code for the band edges and the permittivity, and pydefect 0.10.1 for the correction", "known_error": "Seven anion vacancies' levels were 0.6 eV from measured ones on average; formation energies were 0.5 eV off for Schottky and Frenkel pairs, nearly all in halides, and a like calculation of neutral oxygen vacancies was 0.8 eV off."}, "notes": ["The remaining notes are on the crystal's structure and ground state.", "The gap in r²SCAN is typically 20 to 30% too narrow, by our tests."], "caution": "Some of these results are doubtful; see the notes after them.", "structure": {"cell": {"a": 18.573, "b": 5.679, "c": 8.019, "beta": 114.62}, "sites": [["Mg", "2a", 0, 0, 0], ["Mg", "2a", 0.1724, 0, 0.4174], ["Mg", "2a", 0.5067, 0, 0.755], ["Al", "2a", 0.0913, 0, 0.7106], ["Al", "2a", 0.3333, 0, 0.3383], ["Al", "2a", 0.4166, 0, 0.0467], ["Al", "2a", 0.588, 0, 0.2076], ["Al", "2a", 0.668, 0, 0.672], ["Al", "2a", 0.752, 0, 0.3736], ["Al", "2a", 0.8396, 0, 0.0851], ["Al", "2a", 0.9195, 0, 0.5448], ["Al", "4b", 0.004, 0.2481, 0.3804], ["Al", "4b", 0.1732, 0.2453, 0.0374], ["Al", "4b", 0.3337, 0.242, 0.7231], ["O", "2a", 0.0773, 0, 0.462], ["O", "2a", 0.0963, 0, 0.953], ["O", "2a", 0.2467, 0, 0.1356], ["O", "2a", 0.2669, 0, 0.6333], ["O", "2a", 0.4134, 0, 0.8079], ["O", "2a", 0.4235, 0, 0.2989], ["O", "2a", 0.5816, 0, 0.4526], ["O", "2a", 0.5979, 0, 0.9872], ["O", "2a", 0.7517, 0, 0.1263], ["O", "2a", 0.7557, 0, 0.6238], ["O", "2a", 0.9064, 0, 0.7604], ["O", "2a", 0.9242, 0, 0.3048], ["O", "4b", 0.0005, 0.2216, 0.608], ["O", "4b", 0.0052, 0.2798, 0.151], ["O", "4b", 0.1614, 0.2519, 0.7937], ["O", "4b", 0.1711, 0.2807, 0.279], ["O", "4b", 0.3358, 0.2706, 0.4615], ["O", "4b", 0.3471, 0.2528, 0.9654]], "relaxed_in": "r²SCAN", "starting_structure": "a calculated one from the Materials Project"}, "values": {"host_band_gap_eV": 6.43, "stable_charges": [2, 1, 0], "further_charges_may_be_stable": true, "transition_levels": [{"charges": "+2/+1", "above_valence_band_eV": 2.89, "below_conduction_band_eV": 3.54}, {"charges": "+1/0", "above_valence_band_eV": 3.81, "below_conduction_band_eV": 2.63}], "formation_energy_with_fermi_level_at_valence_band_top_eV": {"+2": -5.31, "+1": -2.42, "0": 1.39}, "formation_energy_with_fermi_level_in_mid_gap_eV": 0.8, "growth_for_these_energies": {"favours_the_defect": "most", "chemical_potentials_from_elements_at_0_K_eV": {"O": -5.51}, "in_equilibrium_with": ["the phases into which the crystal would decompose, in its place", "elemental Al", "solid Al₂O₃ from the Materials Project"]}, "opposite_growth": {"chemical_potentials_from_elements_at_0_K_eV": {"O": -1.1}, "in_equilibrium_with": ["the phases into which the crystal would decompose, in its place", "O₂ gas at 1000 K and 1 bar"], "adds_to_formation_energy_eV": 4.41}, "unpaired_electrons": {"+2": 0, "+1": 1, "0": 0}, "capture_of_a_carrier": {"charge_before": 2, "captures": "electron", "zero_phonon_line_eV": 3.54, "relaxation_energy_eV": 1.57, "mean_phonon_energy_meV": 61, "huang_rhys_factor": 25.6, "classical_barrier_to_nonradiative_capture_eV": 0.62, "emission_peak_if_radiative_eV": 1.97, "emission_width_at_300_K_eV": 0.8}}, "ground_state": {"method": "r²SCAN", "program": "our DFT code", "energy_above_hull_meV_per_atom": 21, "magnetic_order": "none"}, "notes_on_the_results": {"notes": ["Charges from +2 to 0 were calculated, in a supercell of 82 atoms whose images lie 9.7 Å apart. There, at one mean-value k-point, away from Γ, VASP relaxed eight defect structures with PBEsol, and then, with r²SCAN, the best at each charge that the defect held. A relaxation stops, often at its first step in the second functional, once it is predicted to gain under 4 meV more in the first or 8 meV in the second, and that gain is counted. One that runs out of steps may have up to 50 meV left. The size correction (after Kumagai and Oba) uses a static permittivity of 8.1 to 8.6 by axis. Of three sites it is on the one that is lowest at a charge of +2, by 1.19 and 1.82 eV in PBEsol. Its other charges were started only there, and on another site its levels may differ. Of the 18 sites that O has, only three were calculated.", "Aligned by the mean electrostatic potential, HSE06's valence-band top lies 0.92 eV below r²SCAN's, and its conduction-band bottom 0.12 eV above r²SCAN's, whose gap is 5.40 eV with the supercell's settings. Unless it is said below, a deep level stays put while those edges move, so its depth changes by that edge's shift.", "At a charge of +2, its 2 nearest Al (at first 1.79 Å away) move about 0.25 Å outwards, and its nearest Mg (at first 1.88 Å away) moves about 0.35 Å outwards. At a charge of +1, with one unpaired electron and 69% of the atoms' spin on one Mg, four O and two Al, its 2 nearest Al (at first 1.79 Å away) move about 0.1 Å outwards, and its nearest Mg (at first 1.88 Å away) moves about 0.05 Å inwards. At a charge of 0, its 2 nearest Al (at first 1.79 Å away) move about 0.05 Å inwards, and its nearest Mg (at first 1.88 Å away) moves about 0.25 Å inwards.", "These energies put the crystal 21 meV per atom above its competing phases of other formulas, which is within the functional's error, so it is taken as level with them, which narrows the chemical potentials' range or fixes them.", "At a charge of +2 the defect can capture an electron from the conduction-band bottom, which frees 3.54 eV. The atoms then move, by 2.4 amu^½ Å in mass-weighted distance, and give 1.57 eV to phonons, so the emission peaks at 1.97 eV. Of that relaxation, 0.47 eV is the correction for the cell's size, mostly for the ions' polarisation beyond it. The motion and its forces are only those within the cell. By the forces that set off that motion, the phonons' mean energy is 61 meV, and so the Huang–Rhys factor is 26. That makes the band 0.73 eV wide at half its height in the cold, and 0.80 eV at 300 K. The two states' parabolas cross 0.62 eV up, which is the classical barrier to capture without light. Any error in HSE06's gap passes into these energies. Stiff modes rule the phonons' mean energy, so the Huang–Rhys factor is a lower bound. In our tests in GaN, this method's emission peaks were 0.15 to 0.9 eV too low.", "No run was made at a negative charge, since the search stops where PBEsol shows no level of the defect's own for more electrons, so such a state isn't ruled out.", "O₂ is taken as no richer than at 1000 K and 1 bar, and all else is at 0 K. With the Fermi level less than 2.66 eV above the valence-band top its energy is below zero, so it would form until it had pushed the Fermi level back.", "HSE06 often makes so wide a gap too narrow, by a few tenths of an eV or, in the widest, by over 2 eV, so levels may lie further from one edge or both than is given, and one just inside the true gap may be missed. The edges' error also passes into the formation energies of charged states, and of those with a shallow or localised carrier."]}, "run_times": {"this_property": ["Our DFT code, r²SCAN single point (41 atoms, 24 k-points): 41 s on 4 vCPUs (Intel Xeon).", "Our DFT code, HSE06 single point (41 atoms, 16 k-points): 83 s on 16 vCPUs (AMD EPYC).", "Our DFT code, r²SCAN single point with band energies (41 atoms, 48 k-points, bands at 4 k-points): 14 s on 16 vCPUs (AMD EPYC).", "Our DFT code, r²SCAN DFPT Γ-point phonons, permittivity and Born charges with their ground state (41 atoms, 24 k-points, further k-points of its own for the field's response): 1.9 min on 16 vCPUs (AMD EPYC).", "pydefect, finite-size charge corrections, 10 runs: 2 to 3 s each on 4 vCPUs (Intel Xeon), summing to 21 s.", "Its runs, timed or not, include those on the perfect crystal, and any on an element, but not those behind its hull of competing phases."]}}